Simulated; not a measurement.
{"formula": "MnFeRh4Ga2", "space_group": "P4/mmm", "property": "magnetic moments under pressure", "method": {"name": "r²SCAN, from cells of slightly less and more volume with the shape and atoms relaxed, at 0 K", "program": "dft", "known_error": "In our tests of r²SCAN on three strongly magnetic metals, the net moment's fall with pressure was within 12% of the measured one in two of them, but three times too small in YFe₂, and in 29 crystals whose d ln m/d ln V was 1 or more, another meta-GGA found no magnetic order in half, and typically differed by a factor of two in the rest."}, "notes": ["The remaining notes are on the crystal's structure and ground state.", "r²SCAN can give a metal moments that are too large, or that the real one lacks, and can choose the wrong order."], "structure": {"cell": {"a": 4.244, "c": 6.006}, "sites": [["Mn", "1a", 0, 0, 0], ["Fe", "1d", 0.5, 0.5, 0.5], ["Rh", "4i", 0, 0.5, 0.2544], ["Ga", "1b", 0, 0, 0.5], ["Ga", "1c", 0.5, 0.5, 0]], "relaxed_in": "r²SCAN", "starting_structure": "a calculated one from the Open Quantum Materials Database"}, "values": {"log_moment_slope_with_log_volume": 0.25, "hydrostatic_bulk_modulus_GPa": 210}, "ground_state": {"method": "r²SCAN", "program": "dft", "energy_above_hull_meV_per_atom": 0, "magnetic_order": "ferromagnetic"}, "notes_on_the_results": {"notes": ["With 2% less and more volume (steps of 0.02 in ln V), and the shape and atoms relaxed, in the same magnetic order, the pressure changes by +4.40 and −3.99 GPa, which is a bulk modulus of 210 GPa. Each 1% of volume changes a by 0.33% and c by 0.35%.", "The integral of the spin density's size, which is 1.24 μB per atom, changes by −0.49% when squeezed and by +0.50% when stretched, so d ln m/d ln V is 0.25. The net moment changes by −0.017 and +0.019 μB per formula unit."]}, "run_times": {"this_property": ["r²SCAN relaxation in a fixed cell, 5 runs (8 atoms, 768 k-points, spin-polarised): from 11 s (1 step) to 19 s (3 steps) on 16 vCPUs (AMD EPYC), summing to 77 s."]}}